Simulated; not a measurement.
{"formula": "Ti(SeO3)2", "space_group": "P2_1/c", "property": "point defect", "of": {"defect": "Ga on Ti's site"}, "method": {"name": "r²SCAN supercell at one k-point, searched from several starting structures in PBEsol, corrected for its size, and set against HSE06's band edges", "program": "VASP 6.6.1, with our DFT code for the band edges and the permittivity, and pydefect 0.10.1 for the correction", "known_error": "Twenty-four acceptors' levels were 0.26 eV from measured ones on average, and mostly too deep, and localised holes were up to 0.8 eV too deep; formation energies were 0.5 eV off for Schottky and Frenkel pairs, nearly all in halides, and a like calculation of neutral oxygen vacancies was 0.8 eV off."}, "notes": ["Charges from +1 to −1 were calculated, in a supercell of 54 atoms whose images lie 9.6 Å apart. There, at one mean-value k-point, away from Γ, VASP relaxed eight defect structures with PBEsol, and then, with r²SCAN, the best at each charge that the defect held. A relaxation stops, often at its first step in the second functional, once it is predicted to gain under 4 meV more in the first or 8 meV in the second, and that gain is counted. One that runs out of steps may have up to 50 meV left. The size correction (after Kumagai and Oba) uses a static permittivity of 20 to 33 by axis.", "This Ga has no valence electron left to give once the defect's charge is −1, so at +1 the further holes are on the host's atoms, some of which may have formed a new bond. Only the nearest neighbours are listed, so longer bonds may be left out. In such a compound of Ti, HSE06's gap may be too wide as well as too narrow, and the levels' depths err with it. The edges' error also passes into the formation energies of charged states, and of those with a shallow or localised carrier.", "The remaining notes are on the crystal's structure and ground state.", "The gap in r²SCAN is typically 20 to 30% too narrow, by our tests."], "caution": "Some of these results are doubtful; see the notes after them.", "values": {"host_band_gap_eV": 4.03, "stable_charges": [1, 0, -1], "transition_levels": [{"charges": "+1/0", "above_valence_band_eV": null, "below_conduction_band_eV": null}, {"charges": "0/-1", "above_valence_band_eV": 0.9, "below_conduction_band_eV": 3.13, "kind": "hole localised at the defect"}], "formation_energy_with_fermi_level_at_valence_band_top_eV": {"+1": 1.29, "0": 1.37, "-1": 2.27}, "formation_energy_with_fermi_level_in_mid_gap_eV": 0.26, "growth_for_these_energies": {"favours_the_defect": "most", "chemical_potentials_from_elements_at_0_K_eV": {"Ga": -3.68, "Ti": -8.11}, "in_equilibrium_with": ["O₂ gas at 1000 K and 1 bar", "elemental Se", "solid Ga₂(SeO₃)₃ (structure by analogy)"]}, "unpaired_electrons": {"+1": 0, "0": 1, "-1": 0}, "capture_of_a_carrier": {"charge_before": 0, "captures": "electron", "zero_phonon_line_eV": 3.13, "relaxation_energy_eV": 1.35, "mean_phonon_energy_meV": 55, "huang_rhys_factor": 24.8, "classical_barrier_to_nonradiative_capture_eV": 0.59, "emission_peak_if_radiative_eV": 1.78, "emission_width_at_300_K_eV": 0.72}}, "structure": {"cell": {"a": 4.772, "b": 8.333, "c": 6.846, "beta": 110.92}, "sites": [["Ti", "2a", 0, 0, 0], ["Se", "4e", 0.3655, 0.1419, 0.6786], ["O", "4e", 0.1003, 0.053, 0.7526], ["O", "4e", 0.26, 0.1615, 0.1715], ["O", "4e", 0.3342, 0.6538, 0.5931]], "relaxed_in": "r²SCAN", "starting_structure": "a measured one from the Crystallography Open Database"}, "ground_state": {"method": "r²SCAN", "program": "our DFT code", "energy_above_hull_meV_per_atom": 0, "magnetic_order": "none"}, "notes_on_the_results": {"notes": ["Aligned by the mean electrostatic potential, HSE06's valence-band top lies 0.60 eV below r²SCAN's, and its conduction-band bottom 0.51 eV above r²SCAN's, whose gap is 2.92 eV with the supercell's settings. Unless it is said below, a deep level stays put while those edges move, so its depth changes by that edge's shift.", "The level (+1/0) isn't settled, since if the localised hole comes out too deep, it comes out too near the valence band. The crossing (+1/−1) doesn't depend on that, and lies 0.49 eV above the valence-band top. At the level (0/−1) the hole is localised on a pair of O that were 2.64 Å apart. Its energy is taken from the orbital that it empties, in the distorted cell with that orbital filled, since r²SCAN would spread it out, and moves with the valence-band top from r²SCAN to HSE06.", "At a charge of −1, it has 6 O at 1.95 to 2.00 Å, where Ti had 6 O at 1.92 to 1.97 Å. At a charge of +1, it has 6 O at 1.87 to 2.18 Å, where Ti had 6 O at 1.92 to 1.97 Å, and lies 0.4 Å off the site, and one O atom has moved 1.0 Å off its site. At a charge of 0 the defect has the localised hole. It is shared by two O, which close from 2.64 to 2.38 Å and hold 60% and 26% of its orbital.", "At a charge of 0 the defect can capture an electron from the conduction-band bottom, which frees 3.13 eV. The atoms then move, by 3.4 amu^½ Å in mass-weighted distance, and give 1.35 eV to phonons, so the emission peaks at 1.78 eV. Of that relaxation, 0.38 eV is the correction for the cell's size, mostly for the ions' polarisation beyond it. The motion and its forces are only those within the cell. By the forces that set off that motion, the phonons' mean energy is 55 meV, and so the Huang–Rhys factor is 25. That makes the band 0.64 eV wide at half its height in the cold, and 0.72 eV at 300 K. The two states' parabolas cross 0.59 eV up, which is the classical barrier to capture without light. Any error in HSE06's gap passes into these energies. Stiff modes rule the phonons' mean energy, so the Huang–Rhys factor is a lower bound. The electron is taken from its band's edge, though by this method it first traps itself in this crystal, by 0.46 eV, which would lower the zero-phonon line by as much. In our tests in GaN, this method's emission peaks were 0.15 to 0.9 eV too low.", "By this method a hole also traps itself in the perfect crystal, by 0.75 eV, so no more than the rest of its depth binds it to the defect.", "These numbers aren't settled, and are only for information. Counted from the valence-band top, the runs put the level (+1/0) at 0.08 eV.", "O₂ is taken as no richer than at 1000 K and 1 bar, and all else is at 0 K. With the Fermi level less than 1.75 eV below the conduction-band bottom its energy is below zero, so it would form until it had pushed the Fermi level back."]}, "run_times": {"this_property": ["Our DFT code, r²SCAN single point (18 atoms, 40 k-points): 12 s on 4 vCPUs (AMD EPYC).", "Our DFT code, HSE06 single point with band energies (18 atoms, 40 k-points, bands at 5 k-points): 81 s on 16 vCPUs (AMD EPYC).", "Our DFT code, r²SCAN single point with band energies (18 atoms, 90 k-points, bands at 4 k-points): 23 s on 4 vCPUs (Intel Xeon).", "Our DFT code, r²SCAN DFPT Γ-point phonons, permittivity and Born charges with their ground state (18 atoms, 60 k-points, further k-points of its own for the field's response): 32 s on 16 vCPUs (AMD EPYC).", "pydefect, finite-size charge corrections, 14 runs: 2 to 3 s each on 4 vCPUs (Intel Xeon), summing to 31 s.", "Its runs, timed or not, include those on the perfect crystal, and any on an element, but not those behind its hull of competing phases."]}}